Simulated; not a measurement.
{"formula": "KRuBr5", "space_group": "P-1", "property": "electric field gradients and quadrupole couplings", "method": {"name": "r²SCAN+rVV10", "program": "dft", "known_error": "In our tests on 74 crystals, none a known magnet or with a U, 83 quadrupole couplings lay typically 10% from the measured ones, but small ones can be far off, and in four salts with nearly degenerate d orbitals Fe's Mössbauer splittings were mostly 1.6 to 3 times too large."}, "notes": ["The gradients are for atoms at rest. Vzz is the tensor's principal value of largest size. A coupling is the size of eQVzz/h, for the isotope's tabulated quadrupole moment Q (Stone, IAEA, INDC(NDS)-0833, 2021). A site's number counts its element's sites in the structure's order.", "The gradients are those of the magnetic state, whose order, uneven filling of the orbitals or slight distortion can give a site a gradient or an asymmetry that the structure's symmetry forbids. Where it makes a site's atoms differ, the largest is given. An NQR line leaves out the hyperfine field of that order, which would split it.", "The remaining notes are on the crystal's structure and ground state.", "Without a U, the gap in r²SCAN+rVV10 of a compound with moments on an open d shell can be several times too narrow.", "r²SCAN+rVV10 can choose the wrong magnetic order, or give one to a crystal that really has none."], "caution": "Some of these results are doubtful; see the notes after them.", "values": {"sites": {"K": {"Vzz_1e21_V_per_m2": 0.72, "asymmetry": 0.27, "isotope": "39K", "quadrupole_coupling_size_MHz": 1.05, "highest_NQR_line_MHz": 0.53}, "Ru1": {"Vzz_1e21_V_per_m2": -12.2, "asymmetry": 0.84, "isotope": "101Ru", "quadrupole_coupling_size_MHz": 136, "highest_NQR_line_MHz": 36.8}, "Ru2": {"Vzz_1e21_V_per_m2": 13.3, "asymmetry": 0.76, "isotope": "101Ru", "quadrupole_coupling_size_MHz": 148, "highest_NQR_line_MHz": 40.7}, "Br1": {"Vzz_1e21_V_per_m2": 38.3, "asymmetry": 0.84, "Vzz_axis": "along c", "isotope": "79Br", "quadrupole_coupling_size_MHz": 286, "highest_NQR_line_MHz": 159}, "Br2": {"Vzz_1e21_V_per_m2": 38.0, "asymmetry": 0.06, "Vzz_axis": "towards a neighbouring Ru", "isotope": "79Br", "quadrupole_coupling_size_MHz": 284, "highest_NQR_line_MHz": 142}, "Br3": {"Vzz_1e21_V_per_m2": 37.2, "asymmetry": 0.11, "Vzz_axis": "towards a neighbouring Ru", "isotope": "79Br", "quadrupole_coupling_size_MHz": 278, "highest_NQR_line_MHz": 139}, "Br4": {"Vzz_1e21_V_per_m2": 32.3, "asymmetry": 0.27, "Vzz_axis": "towards a neighbouring Ru", "isotope": "79Br", "quadrupole_coupling_size_MHz": 241, "highest_NQR_line_MHz": 122}, "Br5": {"Vzz_1e21_V_per_m2": 32.1, "asymmetry": 0.38, "Vzz_axis": "towards a neighbouring Ru", "isotope": "79Br", "quadrupole_coupling_size_MHz": 239, "highest_NQR_line_MHz": 123}}}, "structure": {"cell": {"a": 7.085, "b": 7.124, "c": 9.143, "alpha": 97.41, "beta": 105.91, "gamma": 110.44}, "sites": [["K", "2i", 0.2566, 0.5994, 0.3052], ["Ru", "1a", 0, 0, 0], ["Ru", "1b", 0, 0, 0.5], ["Br", "2i", 0.1745, 0.0664, 0.2941], ["Br", "2i", 0.1779, 0.7575, 0.9679], ["Br", "2i", 0.1926, 0.3821, 0.6205], ["Br", "2i", 0.3149, 0.9483, 0.6463], ["Br", "2i", 0.3207, 0.2871, 0.0154]], "relaxed_in": "r²SCAN+rVV10", "starting_structure": "a calculated one from the Alexandria database"}, "ground_state": {"method": "r²SCAN+rVV10", "program": "dft", "energy_above_hull_meV_per_atom": 31, "magnetic_order": "antiferromagnetic"}, "notes_on_the_results": {"notes": ["By Löwdin's projections, Br1's p orbital along the axis of Vzz holds 1.52 electrons, and the two across it 1.85 each on average; Br2's p orbital along the axis of Vzz holds 1.57 electrons, and the two across it 1.91 each on average; Br3's p orbital along the axis of Vzz holds 1.58 electrons, and the two across it 1.91 each on average. These counts move charge from anions to cations, so they compare only between sites with like neighbours, and to about 0.03 electron. In our tests such counts followed large changes of a gradient, but not always those of about 10%.", "Where the asymmetry is near 1, Vzz's sign and axis say little.", "The remaining notes are on the crystal's structure and ground state.", "The crystal's relaxation began in space group C2/c with 14 atoms in the primitive cell, and didn't keep that symmetry.", "The ground state leaves out spin–orbit coupling, which is strong on Ru, and can change or remove the moments, and with them the order and any gap."]}, "run_times": {"this_property": ["r²SCAN+rVV10 single point with electric field gradients (28 atoms, 64 k-points, spin-polarised): 7.9 min on 16 vCPUs (Intel Xeon).", "r²SCAN+rVV10 single point (28 atoms, 64 k-points, spin-polarised): 7.2 min on 16 vCPUs (Intel Xeon).", "Together these used 4.0 vCPU-hours."]}}